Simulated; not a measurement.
{"formula": "ZnPdF4", "space_group": "C2/c", "property": "electric field gradients and quadrupole couplings", "method": {"name": "r²SCAN", "program": "dft", "known_error": "In our tests on 74 crystals, none a known magnet or with a U, 83 quadrupole couplings lay typically 10% from the measured ones, but small ones can be far off, and in four salts with nearly degenerate d orbitals Fe's Mössbauer splittings were mostly 1.6 to 3 times too large."}, "notes": ["The gradients are for atoms at rest. Vzz is the tensor's principal value of largest size. A coupling is the size of eQVzz/h, for the isotope's tabulated quadrupole moment Q (Stone, IAEA, INDC(NDS)-0833, 2021). A site's number counts its element's sites in the structure's order.", "The gradients are those of the magnetic state, whose order, uneven filling of the orbitals or slight distortion can give a site a gradient or an asymmetry that the structure's symmetry forbids. Where it makes a site's atoms differ, the largest is given. An NQR line leaves out the hyperfine field of that order, which would split it.", "The remaining notes are on the crystal's structure and ground state.", "r²SCAN can choose the wrong magnetic order, or give one to a crystal that really has none."], "caution": "Some of these results are doubtful; see the notes after them.", "structure": {"cell": {"a": 7.239, "b": 11.206, "c": 5.056, "beta": 133.74}, "sites": [["Zn", "4e", 0, 0.0808, 0.25], ["Pd", "4e", 0, 0.6654, 0.25], ["F", "8f", 0.1734, 0.1988, 0.1823], ["F", "8f", 0.2367, 0.0431, 0.7838]], "relaxed_in": "r²SCAN", "starting_structure": "a calculated one from the Alexandria database"}, "values": {"sites": {"Zn": {"Vzz_1e21_V_per_m2": -2.9, "asymmetry": 0.44, "Vzz_axis": "at 31° to its shortest bond (to F)", "isotope": "67Zn", "quadrupole_coupling_size_MHz": 8.56, "highest_NQR_line_MHz": 2.48}, "Pd": {"Vzz_1e21_V_per_m2": null}, "F1": {"Vzz_1e21_V_per_m2": -9.66, "asymmetry": 0.54}, "F2": {"Vzz_1e21_V_per_m2": -8.24, "asymmetry": 0.82}}}, "ground_state": {"method": "r²SCAN", "program": "dft", "energy_above_hull_meV_per_atom": 65, "magnetic_order": "antiferromagnetic"}, "notes_on_the_results": {"notes": ["In 10²¹ V/m², Vzz comes out as +2.03 (asymmetry 1.00) at Pd. That isn't given as a value, since it's what is left of large parts that cancel, on which our codes have disagreed.", "Where the asymmetry is near 1, Vzz's sign and axis say little.", "The remaining notes are on the crystal's structure and ground state.", "Without a U, the gap in r²SCAN of a compound with moments on an open d shell can be several times too narrow."]}, "run_times": {"this_property": ["r²SCAN single point with electric field gradients (24 atoms, 140 k-points, spin-polarised): 16 s on 16 vCPUs (AMD EPYC)."]}}